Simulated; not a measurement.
{"formula": "Ce3AlN", "space_group": "Pm-3m", "property": "plasma frequency and Fermi velocity", "method": {"name": "r²SCAN", "program": "The DFT code and BoltzTraP2 26.3.1", "known_error": "In our tests on 28 metals, its plasma frequencies missed the measured ones by 13% in the median and were mostly too high, most of all in the magnets Fe and FeSn, at 1.7 and 2.6 times the measured."}, "notes": ["BoltzTraP2 interpolated the bands from 85 irreducible k-points. The sums over the Fermi surface are at 300 K, without spin–orbit coupling. The plasma frequency is Drude's, unscreened. All electrons are taken to have one mean free path λ, which isn't calculated. Correlations that make electrons heavier are left out.", "These are the figures of the magnetic order that is given, and can change much with that order.", "Where Ce's 4f states lie at the Fermi level, their correlation can make the real velocity and plasma frequency far lower.", "The remaining notes are on the crystal's structure and ground state.", "r²SCAN leaves the 4f electron of trivalent Ce at the Fermi level, which can make an insulator a metal. A partly filled 4f shell has several states in r²SCAN, and a calculation can end in one that is up to 0.1 eV per atom above the lowest.", "r²SCAN can give a metal moments that are too large, or that the real one lacks, and can choose the wrong order."], "caution": "The crystal's structure or ground state is in some doubt; see the notes after the results.", "structure": {"cell": {"a": 4.912}, "sites": [["Ce", "3c", 0, 0.5, 0.5], ["Al", "1a", 0, 0, 0], ["N", "1b", 0.5, 0.5, 0.5]], "relaxed_in": "r²SCAN", "starting_structure": "a calculated one from the Materials Project"}, "values": {"plasma_frequency_eV": 2.51, "rms_fermi_velocity_1e5_m_per_s": 2.04, "resistivity_times_mean_free_path_1e-16_ohm_m2": 24.0, "spin_polarisation_of_current_percent": -76}, "ground_state": {"method": "r²SCAN", "program": "dft", "energy_above_hull_meV_per_atom": 0, "magnetic_order": "ferromagnetic", "kind_of_order_is_decided_in_this_method": false}, "notes_on_the_results": {"notes": ["The mean plasma frequency is 0.87 eV for the majority spin and 2.35 eV for the minority spin, which add in squares. In these sums the two spins have 1.12 and 0.24 states per eV and atom, with root-mean-square velocities of 0.78 and 4.54 × 10⁵ m/s. With one relaxation time, the current's spin polarisation is 76%, in favour of the minority spin.", "The remaining notes are on the crystal's structure and ground state.", "The magnetic order is undecided, since the lowest states are too close to rank with confidence."]}, "run_times": {"this_property": ["r²SCAN single point with band energies, 2 runs (5 atoms, 686 k-points, spin-polarised): 28 s (bands at 40 k-points) and 30 s (bands at 85 k-points) on 4 vCPUs (AMD EPYC).", "r²SCAN single point with band energies (5 atoms, 686 k-points, bands at 320 k-points, spin-polarised): 19 s on 16 vCPUs (AMD EPYC).", "BoltzTraP2, band interpolation and Boltzmann transport, 2 runs (5 atoms, 20 bands): 6 s (40 irreducible k-points) and 6 s (85 irreducible k-points) on 4 vCPUs (AMD EPYC).", "Together these used 9.7 vCPU-minutes."]}}